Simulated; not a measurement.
{"formula": "CoRh5Ga6", "space_group": "Immm", "property": "Bader charges", "method": {"name": "r²SCAN, with Bader's analysis of the density", "program": "our DFT code", "known_error": "In our tests on over 100 crystals, our DFT code's and VASP's mean charges of an element differed by 0.01 e in the median, and by about 0.3 e at most, in perchlorates, where our DFT code's match a calculation with all the electrons."}, "notes": ["Sites are numbered by element in the order of the structure's list, and are given only where an element's atoms differ by 0.05 e or more.", "A Bader charge is not an oxidation state: in a salt it's usually smaller, and in an alloy it also counts how the atoms share the space.", "Our own script averages the atoms' charges, and gives any maximum of the density on a bond between two like atoms of a non-metal or metalloid to those atoms.", "Electrons between the atoms, as in an electride, count as an atom's unless the density has a maximum there.", "The remaining notes are on the crystal's structure and ground state.", "r²SCAN puts the magnetic metals Cr, Fe and Co too low in energy beside many of their compounds, so one that has been made can seem unstable, most of all where that element is among its competing phases.", "r²SCAN can give a metal moments that are too large, or that the real one lacks, and can choose the wrong order."], "values": {"mean_charges_e": {"Co": -0.1, "Rh": -0.71, "Ga": 0.61}, "charges_of_unlike_sites_e": {"Rh1": -0.75, "Rh2": -0.64, "Rh3": -0.76}, "mean_basin_volumes_Å3": {"Co": 12.1, "Rh": 16.3, "Ga": 11.0}}, "structure": {"cell": {"a": 4.219, "b": 5.973, "c": 12.677}, "sites": [["Co", "2a", 0, 0, 0], ["Rh", "2d", 0.5, 0, 0.5], ["Rh", "4i", 0, 0, 0.3344], ["Rh", "4j", 0.5, 0, 0.1683], ["Ga", "4h", 0, 0.2581, 0.5], ["Ga", "8l", 0, 0.2461, 0.1638]], "relaxed_in": "r²SCAN", "starting_structure": "a calculated one from the Alexandria database"}, "ground_state": {"method": "r²SCAN", "program": "our DFT code", "energy_above_hull_meV_per_atom": 7, "magnetic_order": "antiferromagnetic"}, "run_times": {"this_property": ["Our DFT code, r²SCAN single point with Bader charges (24 atoms, 288 k-points, spin-polarised): 2.1 min on 16 vCPUs (AMD EPYC)."]}}